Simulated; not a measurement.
{"formula": "Pd2SnS3", "space_group": "P-3m1", "property": "relaxed structure and formation energy", "method": {"name": "r²SCAN", "program": "dft", "known_error": "On compounds other than oxides and halides in our tests, it missed measured formation enthalpies by 0.06 eV per atom and volumes by 1.6% on average. Its competing phases and elements may have used any of our builds. Put on one zero, their energies agreed within 0.13 meV per atom in nine of ten, but about one magnetic run in fifty ended in another state."}, "notes": ["A learned potential took the relaxation's first steps, and DFT finished it. No distortion of lower symmetry was looked for, except any that an order of spins or orbitals brings, so the crystal may be unstable against one.", "The values with spin–orbit coupling rest on a further run, with no atom moved and the spins started along c. All the others leave it out.", "The hull is built from a list of measured and predicted phases of these elements, in the same method. Most of those were relaxed by a learned potential and then loosely by DFT, which in a few left the potential's cell as it was.", "In our tests the cohesive energies of 22 transition metals missed by 0.4 eV per atom on average, and a compound carries its elements' errors in proportion.", "The states at the Fermi level are averaged over about 0.1 eV.", "A label such as Pd1 counts that element's sites, in the structure's order.", "Our list of phases has no other structure of this formula, so none was compared.", "r²SCAN can give a metal moments that are too large, or that the real one lacks, and can choose the wrong order."], "values": {"formation_energy_eV_per_atom": -0.375, "energy_above_hull_meV_per_atom": 115, "cohesive_energy_eV_per_atom": 3.76, "band_gap_eV": 0.0, "states_at_fermi_level_per_eV_per_atom": 0.45, "unenhanced_sommerfeld_coefficient_mJ_per_K2_per_mol_of_atoms": 1.06, "density_g_per_cm3": 6.11, "volume_Å3_per_atom": 19.38, "magnetic_order": "ferromagnetic", "kind_of_order_is_decided_in_this_method": true, "net_moment_μB_per_formula_unit": 0.59, "formation_energy_with_spin_orbit_eV_per_atom": -0.372, "band_gap_with_spin_orbit_eV": 0.0, "states_at_fermi_level_with_spin_orbit_per_eV_per_atom": 0.45, "dimensions_of_bonding": 3, "is_polar": false, "nearest_neighbours_Å": {"Pd–S": 2.38, "Sn–S": 2.69}, "neighbours": {"Pd1": "6 S at 2.54 Å [PdS₆ octahedron, angles 80 to 100°]", "Pd2": "4 S at 2.38 Å and 2 Sn at 2.91 Å [PdS₄ square]", "Sn": "3 S at 2.69 Å and 3 Pd at 2.91 Å", "S": "3 Pd (2 at 2.38 and 1 at 2.54 Å) and 1 Sn at 2.69 Å"}, "shortest_distances_of_other_pairs_Å": {"Pd–Pd": 3.66}, "lowest_mixture_of_other_formulas": [{"formula": "PdS", "space_group": "P4_2/m", "share_of_atoms": 0.5, "formation_energy_eV_per_atom": -0.467, "structure_is_from": "the Materials Project"}, {"formula": "SnS2", "space_group": "P-3m1", "share_of_atoms": 0.25, "formation_energy_eV_per_atom": -0.492, "structure_is_from": "the Materials Project"}, {"formula": "PdSnS", "space_group": "P2_13", "share_of_atoms": 0.25, "formation_energy_eV_per_atom": -0.538, "structure_is_by_analogy": true}], "energy_above_that_mixture_meV_per_atom": 115}, "structure": {"cell": {"a": 7.326, "c": 5.004}, "sites": [["Pd", "1a", 0, 0, 0], ["Pd", "3e", 0.5, 0, 0], ["Sn", "2d", "1/3", "2/3", 0.3989], ["S", "6i", 0.1765, 0.8235, 0.7608]], "relaxed_in": "r²SCAN", "before_relaxation": {"source": "a calculated one from the Alexandria database", "space_group": "P-3m1", "cell": {"a": 7.364, "c": 5.035}, "sites": [["Pd", "1a", 0, 0, 0], ["Pd", "3e", 0.5, 0, 0], ["Sn", "2d", "1/3", "2/3", 0.3951], ["S", "6i", 0.1753, 0.8247, 0.7632]]}}, "notes_on_the_results": {"notes": ["Through its 6 S, Pd1 shares edges with 6 Pd, and corners with 6 Sn. Through its 4 S, Pd2 shares edges with 2 Pd and 2 Sn, and corners with 4 Pd (Pd–S–Pd 101°). Through its 3 S, Sn shares edges with 3 Pd, and corners with 3 Pd.", "The formation energy is relative to fcc Pd (ferromagnetic in r²SCAN, unlike the real metal; the moments lower that metal by about 10 meV per Pd atom), grey Sn and orthorhombic S₈."]}, "run_times": {"relaxation_and_ground_state": ["The learned potential PET-MAD, first guess at the structure, which DFT may not use (12 atoms): 12 s on 4 vCPUs (Intel Xeon).", "r²SCAN single point, 8 runs (12 atoms): from 12 s (175 k-points, light settings) to 21 s (175 k-points, spin-polarised, light settings) on 4 vCPUs (Intel Xeon), summing to 2.2 min.", "r²SCAN single point, 7 runs (spin-polarised): from 10 s (12 atoms, 288 k-points, light settings) to 48 s (48 atoms, 72 k-points, light settings) on 16 vCPUs, summing to 2.5 min.", "r²SCAN relaxation (12 atoms, 200 k-points, spin-polarised, 6 steps): 18 s on 16 vCPUs (AMD EPYC).", "r²SCAN single point with band energies (12 atoms, 480 k-points, bands at 142 k-points, spin-polarised): 30 s on 16 vCPUs (AMD EPYC).", "r²SCAN single point with density of states (12 atoms, 96 k-points, 768-point k-mesh for the density of states, spin-polarised): 9 s on 16 vCPUs (AMD EPYC).", "r²SCAN+SOC single point with density of states (12 atoms, 96 k-points, 768-point k-mesh for the density of states): 28 s on 16 vCPUs (AMD EPYC).", "Together these used 73 vCPU-minutes."]}}